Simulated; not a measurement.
{"formula": "Sr2P2O7", "space_group": "C2/m", "property": "effective masses", "method": {"name": "r²SCAN without spin–orbit coupling or phonons, as the bare bands' conductivity masses, averaged over each edge's carriers at 300 K", "program": "The DFT code and BoltzTraP2 26.3.1", "known_error": "We have no test on bands as narrow as its holes', whose masses depend strongly on the functional, and whose real carriers often hop as small polarons, while in our tests the electrons' masses of 12 semiconductors were 8% off HSE06's."}, "notes": ["A carrier's mass is the harmonic mean over directions.", "The distance to the next band is the least at one k-point, among the states within 0.1 eV of the edge.", "Coordinates of k are in the reciprocal axes of the conventional cell.", "The remaining notes are on the crystal's structure and ground state.", "The gap in r²SCAN is typically 20 to 30% too narrow, by our tests."], "values": {"electron_mass_mₑ": 0.52, "electron_masses_by_direction_mₑ": {"at 12° from [10−1]": 0.48, "along b": 0.53, "at 11° from [101]": 0.55}, "electron_density_of_states_mass_mₑ": 0.51, "effective_density_of_conduction_states_at_300_K_per_cm3": 9.2e+18, "conduction_bottom_at": "Γ", "distance_to_the_next_conduction_band_eV": 1.56, "hole_mass_mₑ": 3.4, "hole_masses_by_direction_mₑ": {"along b": 2.3, "normal to the ab plane": 2.7, "along a": 13}, "hole_density_of_states_mass_mₑ": 3.8, "effective_density_of_valence_states_at_300_K_per_cm3": 1.9e+20, "valence_top_at": "zone-boundary point k = (0, 0, 0.5)", "distance_to_the_next_valence_band_eV": 0.15}, "structure": {"cell": {"a": 7.167, "b": 9.622, "c": 4.771, "beta": 99.68}, "sites": [["Sr", "4g", 0, 0.3064, 0], ["P", "4i", 0.2087, 0, 0.4189], ["O", "2c", 0, 0, 0.5], ["O", "4i", 0.3453, 0, 0.6988], ["O", "8j", 0.2237, 0.132, 0.2476]], "relaxed_in": "r²SCAN", "starting_structure": "a calculated one from the Alexandria database"}, "ground_state": {"method": "r²SCAN", "program": "dft", "energy_above_hull_meV_per_atom": 70, "magnetic_order": "none"}, "notes_on_the_results": {"notes": ["The remaining notes are on the crystal's structure and ground state.", "The crystal lies 70 meV per atom above another structure of this formula, a measured one (COD 1542122) in space group Pnma."]}, "run_times": {"this_property": ["r²SCAN single point with band energies (11 atoms, 75 k-points, bands at 97 k-points): 13 s on 4 vCPUs (AMD EPYC).", "r²SCAN single point with band energies, 4 runs (11 atoms, 75 k-points): from 7 s (bands at 292 k-points) to 15 s (bands at 182 k-points) on 16 vCPUs, summing to 37 s.", "BoltzTraP2, band interpolation and Boltzmann transport (11 atoms, 5 bands, 531 irreducible k-points): 7 s on 4 vCPUs (AMD EPYC).", "Together these used 11 vCPU-minutes."]}}